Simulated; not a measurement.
{"formula": "FeNbS5", "space_group": "P2_1/m", "property": "lattice thermal conductivity", "of": {"temperature_K": 600}, "method": {"name": "the phonons' Boltzmann equation with three-phonon, four-phonon and isotope scattering but none by electrons or spins, and wave-like tunnelling between branches, on forces from r²SCAN+rVV10", "program": "The DFT code, phono3py 4.13 and FourPhonon 1.3, with our own scripts for the force constants", "known_error": "In our test on six metals, against the lattice's part in published calculations that have the electrons' scattering, three came within 15% and three were about 2 to 4 times too high, and four carbides and nitrides that we checked for their high values were 4 to 9 times too high."}, "notes": ["The crystal is taken as perfectly ordered, and any mixing of its elements on one kind of site, as in a solid solution, would usually lower the conductivity, and greatly if their masses differ widely.", "The conductivity is a mean over directions, for the perfect lattice as it is at 0 K, whether or not that survives to this temperature.", "The force constants were fitted to the forces in 48 randomly displaced supercells, without the long-range forces of Born charges, which need a gap.", "Across weak bonds the value is the least sure: in three layered crystals, other random supercells moved it by 11 to 24%, and the ratio of the best direction to the worst by up to 37%.", "The forces are those of the antiferromagnetic state that was calculated, at 0 K. Heat that the spins carry is left out, and so is their scattering of phonons. That scattering would lower the lattice's part, above all where the spins are disordered.", "The strongest bonds set the cubic forces' share, which says little of a loosely held atom.", "The carriers' medians are weighted by the heat that each mode carries, and that of the free path needn't be the product of the other two. These medians follow whichever modes still carry the heat, so more scattering can raise them.", "The carriers' speed along a direction is only its part that way, and the figures that name no direction are of the mean.", "Branches are counted from the lowest at each wavevector.", "The phonons' mesh has 595 wavevectors, and a listed mode's share of the heat is that of all its equivalent wavevectors together. The modes nearest Γ also stand for the longer waves that the mesh misses, so their shares, and those of the lowest frequencies, depend on the mesh.", "Tunnelling between branches is in the conductivity, and is left out of the shares of the heat and of the medians.", "An element's sites are numbered in the order in which the structure lists them.", "The heat capacity and the diffusivity too are the vibrations' alone.", "The supercells' electrons are smeared by 0.2 eV, which weakens any anomaly that comes from the Fermi surface.", "Wavevectors q are in the reciprocal axes of the conventional cell.", "The remaining notes are on the crystal's structure and ground state.", "Without a U, r²SCAN+rVV10 can turn an insulating sulfide or selenide with moments into a metal, as r²SCAN did GaV₄S₈ in our tests, though most such metals had no gap in HSE06 either.", "r²SCAN+rVV10 can give a metal moments that are too large, or that the real one lacks, and can choose the wrong order."], "values": {"conductivity_W_per_m_K": 2.4, "conductivity_by_axis_W_per_m_K": {"a": 1.1, "b": 5.2, "c": 1.1}, "principal_conductivities_W_per_m_K": [0.86, 1.2, 5.2], "isotopically_pure_conductivity_W_per_m_K": 2.4, "conductivity_in_100_nm_grains_W_per_m_K": 2.0, "conductivity_by_axis_within_one_100_nm_grain_W_per_m_K": {"a": 0.78, "b": 4.4, "c": 0.85}, "frequency_below_which_heat_is_carried_in_100_nm_grains_cm-1": {"50%": 65, "90%": 210}, "percent_of_heat_by_the_lowest_three_branches_in_100_nm_grains": 58, "lattice_thermal_diffusivity_mm2_per_s": 1.1, "isochoric_heat_capacity_MJ_per_m3_K": 2.11, "heat_carriers": {"median_free_path_nm": 14, "median_speed_km_per_s": 2.3, "median_lifetime_ps": 5.6, "percent_of_heat_capacity_that_carries_half_the_heat": 1.6}, "heat_carriers_along_the_best_direction": {"median_speed_km_per_s": 2.1, "median_lifetime_ps": 3.8, "percent_of_heat_capacity_that_carries_half_the_heat": 2.2}, "heat_carriers_along_the_worst_direction": {"median_speed_km_per_s": 1.4, "median_lifetime_ps": 13, "percent_of_heat_capacity_that_carries_half_the_heat": 0.18}, "frequency_below_which_heat_is_carried_cm-1": {"50%": 54, "90%": 169}, "percent_of_heat_by_frequency_cm-1": {"0 to 50": 48, "50 to 100": 28, "100 to 150": 11, "150 to 200": 5, "200 to 250": 3, "250 to 300": 3, "over 300": 2}, "percent_of_heat_by_branch": {"1": 20, "2": 22, "3": 24, "4": 5, "5": 5, "6": 3, "7 to 42": 22}, "modes_that_carry_the_most_heat": [{"branch": 3, "at": "q = (0, 1/17, 0)", "equivalent_wavevectors": 2, "frequency_cm-1": 33, "speed_km_per_s": 5.3, "lifetime_ps": 33, "percent_of_heat": 4.0}, {"branch": 3, "at": "q = (1/7, 1/17, 2/35)", "equivalent_wavevectors": 4, "frequency_cm-1": 39, "speed_km_per_s": 4.4, "lifetime_ps": 15, "percent_of_heat": 2.3}, {"branch": 3, "at": "q = (0, 1/17, 1/5)", "equivalent_wavevectors": 4, "frequency_cm-1": 40, "speed_km_per_s": 4.6, "lifetime_ps": 11, "percent_of_heat": 1.8}, {"branch": 3, "at": "q = (1/7, 0, −1/7)", "equivalent_wavevectors": 2, "frequency_cm-1": 23, "speed_km_per_s": 3.6, "lifetime_ps": 30, "percent_of_heat": 1.7}, {"branch": 3, "at": "q = (1/7, 1/17, −1/7)", "equivalent_wavevectors": 4, "frequency_cm-1": 40, "speed_km_per_s": 4.5, "lifetime_ps": 10, "percent_of_heat": 1.6}, {"branch": 2, "at": "q = (1/7, 1/17, −1/7)", "equivalent_wavevectors": 4, "frequency_cm-1": 22, "speed_km_per_s": 2.6, "lifetime_ps": 25, "percent_of_heat": 1.3}, {"branch": 3, "at": "q = (1/7, 0, 2/35)", "equivalent_wavevectors": 2, "frequency_cm-1": 25, "speed_km_per_s": 3.1, "lifetime_ps": 26, "percent_of_heat": 1.2}, {"branch": 1, "at": "q = (0, 1/17, 0)", "equivalent_wavevectors": 2, "frequency_cm-1": 14, "speed_km_per_s": 2.5, "lifetime_ps": 43, "percent_of_heat": 1.2}], "heat_capacity_weighted_anharmonic_linewidth_percent_of_frequency": 4.0, "cubic_forces_at_classical_thermal_displacements_percent_of_harmonic": 23, "four_phonon_percent_of_heat_carrying_phonons_scattering": 10, "tunnelling_percent_of_conductivity": 9}, "structure": {"cell": {"a": 8.706, "b": 3.371, "c": 10.166, "beta": 116.69}, "sites": [["Fe", "2e", 0.0731, 0.25, 0.4137], ["Nb", "2e", 0.7751, 0.25, 0.8599], ["S", "2e", 0.0094, 0.25, 0.1301], ["S", "2e", 0.1426, 0.25, 0.6568], ["S", "2e", 0.3454, 0.25, 0.0257], ["S", "2e", 0.4648, 0.25, 0.2529], ["S", "2e", 0.733, 0.25, 0.5918]], "relaxed_in": "r²SCAN+rVV10", "starting_structure": "a guess, made by putting other elements into a known structure and scaling its cell"}, "ground_state": {"method": "r²SCAN+rVV10", "program": "dft", "energy_above_hull_meV_per_atom": 84, "magnetic_order": "antiferromagnetic"}, "notes_on_the_results": {"notes": ["The direction of the lowest principal value lies 29° from the normal to a and b.", "In r²SCAN+rVV10 the crystal has no gap, or one of under 0.1 eV. Heat that electrons carry, which is most of a good metal's, is left out, and so is their scattering of phonons. In our test, InAs, InSb and black phosphorus, whose calculated gaps are under 0.1 eV, came within 13% of their measured conductivities. Cu, TiC and θ-TaN came within 15% of the lattice's part in published calculations that have that scattering, but W was 4 times as high. Al was about 2 to 3.5 times as high as published even without it. TiN, HfN, TaC and NbC, which were checked for their high values, were 4 to 9 times as high as published lattice parts.", "The conductivity would be 12% higher without four-phonon scattering, and 5% lower in the relaxation-time approximation.", "Our own correction for the longest sound waves, which phono3py's mesh samples poorly, gives 10% of the conductivity.", "The grains' walls are taken to scatter every phonon. The conductivity in grains includes 0.23 W/(m K) of tunnelling, which was calculated again with the walls' scattering added to the modes' widths. The values by axis within one grain include tunnelling.", "Tunnelling isn't calculated again for the mean values without four-phonon scattering and with one isotope of each element, but is held at 0.23 W/(m K).", "By the fitted force constants, the lowest optical mode at Γ is 71 cm⁻¹, with 46% of its kinetic energy on S (25% on S2), 39% on Fe and 15% on Nb; and the lowest mode of the waves that double the cell, at q = (0, 0, 1/2), is 27 cm⁻¹, with 60% of its kinetic energy on S (17% on S4 and 15% on S5), 27% on Fe and 13% on Nb. Under 40 cm⁻¹ the fit can be off by tens of cm⁻¹, and can hide a weak instability. A mode can be low because its atoms are heavy, so these shares needn't show which atom is held most loosely.", "A separate calculation of its harmonic spectrum, by frozen waves, found no imaginary mode at its own wavevectors."]}, "run_times": {"this_property": ["Drawing of randomly displaced supercells: 2 s on 4 vCPUs (AMD EPYC).", "r²SCAN+rVV10 single point, 54 runs (spin-polarised): from 61 s (84 atoms, 18 k-points) to 8.1 min (140 atoms, 12 k-points) on 16 vCPUs, summing to 3.3 h.", "phono3py and FourPhonon, phonon Boltzmann transport with three-phonon scattering and randomly sampled four-phonon processes, after a fit of force constants to given forces (14 atoms, 595 three-phonon q-points): 6.9 min on 16 vCPUs (AMD EPYC).", "Together these used 55 vCPU-hours."]}}